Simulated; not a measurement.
{"title": "Dissociative adsorption, on bare Rh(111): CoCp₂ dissociates at its bond to Cp", "sort": "dissociative adsorption", "process": "Steps of this sort occur in chemical vapour and atomic layer deposition. These molecules and this surface are one of many combinations that were calculated for comparison, and need not be a working process.", "equation": "CoCp₂ → Co(C₅H₅)* + C₅H₅*", "notation": "A star marks what is bound to the surface. Cp is cyclopentadienyl.", "surface": "bare Rh(111)", "molecules": ["CoCp₂, bis(cyclopentadienyl)cobalt"], "series": [{"series": "on several surfaces: CoCp₂ dissociates at its bond to Cp", "what_changes": "the surface", "here": "bare Rh(111)"}, {"series": "on bare Rh(111): M(C₅H₅)₂ dissociates at its bond to Cp", "what_changes": "the central atom M", "here": "Co"}], "method": {"slab": "The slab was cut from the bulk crystal, with 4 atomic layers. The lowest 2 are held at the bulk's places. The cell has r²SCAN+rVV10's own lattice constants. For this record DFT relaxed all but the 32 held atoms of the slab's 64 (Rh₆₄), in a periodic cell of 10.71 by 10.71 Å at 120° (0.99 nm²) that is 25 Å high.", "dft": "Plane-wave PAW DFT in our DFT code, with a cutoff of 510 eV (around which the plane waves fade out), a 3×3 mesh of k-points centred on Γ, Gaussian smearing of 0.2 eV and a dipole correction. Each gas is one molecule in a box, at the same cutoff. Structures were converged on r²SCAN+rVV10's own forces, to 0.03 eV/Å unless a doubt says otherwise, by our optimiser, in which a learned potential only chooses the next point. Each energy is then a single point with a search for lower electronic states, magnetic ones included. That search keeps the metal's magnetic order. The values in rev-vdW-DF2 and RPBE are such single points on r²SCAN+rVV10's structures, and not those methods' own minima or saddles. RPBE has no dispersion term, so can put a state that dispersion binds, as it does a large adsorbed molecule, far too high.", "search": "Paths were searched with the potential PET-MAD (PET-MAD-S 1.6, learned from r²SCAN without spin), with D3(BJ) added. From 4 choices of reacting atoms it relaxed 312 poses with the bonds half made, tried to climb from 40 of them to saddles, and drove the bonds from 30 other starts, and found 8 paths, repeats included. The choices were of these sorts: over one Rh atom; with the molecule's Co brought to a Rh atom bonded to nine Rh, and its C to a Rh atom bonded to nine Rh. A second learned potential made 129 further searches for saddles and relaxed 200 poses of the adsorbed gas. 3 of the lowest paths were then tried in DFT. The record gives one that runs downhill from the gas if there is one, and otherwise the lowest, preferring those without side reactions. Each saddle has a negative curvature in DFT, and was followed down on both sides. A lower path, or another reaction altogether, may exist. Any barrier between the gas and the path's start wasn't searched for in DFT.", "zero_point_terms": "They are harmonic, from the vibrations of 12 atoms at and around the reacting bonds, with all the others held. Each is for r²SCAN+rVV10's own states, and needn't suit a method whose value is between others. None is given for a value whose free molecule isn't wholly among those atoms. ", "warnings": "The optimiser's points go through the program's interface for dynamics, which can warn of a trajectory's energy whenever the search jumps to an unrelated structure. A real change of electronic state at a given structure shows against its single point, and is then listed as a doubt."}, "known_errors": ["This sort of step missed our check against measurements. Against 10 barriers from the gas to the dissociation of H₂, CH₄ and NH₃ on elemental metals, derived from experiments, r²SCAN+rVV10 was off by 0.34 eV on average (55% of their mean size), and too low in 9. Of 24 differences over 0.3 eV between those cases, r²SCAN+rVV10 had the right sign in 24, and was off by 0.26 eV (35%) on average. Most of the references are for a rigid face, where ours relaxes. That of H₂ on Ru is on the way in from the gas, where ours is a later saddle. No precursor was checked.", "In 97 random steps of this kind, searched with one potential, a second search with twice the tries found a path more than 0.1 eV lower, or one with no barrier, in 16, where barriers averaged 0.9 eV. Three slower ones hadn't ended, and neither search can find a mechanism that wasn't among its routes.", "On our structures, mostly of non-metals, VASP's single points repeated 133 of r²SCAN+rVV10's barriers to 0.008 eV on average (1% of their mean size), and 159 reaction energies to 0.012 eV (1%). A finer k-mesh moved such values by under 0.01 eV on average (under 1%), and by 0.17 eV at most.", "Energies are electronic ones, extrapolated to no smearing, with no zero-point, thermal or entropy terms and no spin–orbit coupling. They hold for this slab and coverage, and the slab's size wasn't varied for this case."], "doubts": ["Some of these results are doubtful; see the notes after them."], "reacting_bonds": {"site_and_mechanism": "over one Rh atom (as the search began, since a pair that it drew together doesn't meet on the path)", "bonds_to_break": ["Co65–C76", "Co65–C77", "Co65–C78", "Co65–C79", "Co65–C80"], "pairs_that_the_search_drew_together": ["Co65–Rh55", "C76–Rh55"]}, "outcome": "One saddle was found on the path.", "values": [{"quantity": "barrier", "definition": "The energy of the saddle less that of intermediate 1.", "eV": {"r²SCAN+rVV10": 0.58, "rev-vdW-DF2": 0.85, "RPBE": 0.69}, "agreement": "The slab's 2 methods with dispersion span 0.27 eV, or 47% of r²SCAN+rVV10's value.", "zero_point_term_to_add_eV": {"r²SCAN+rVV10": -0.03}}, {"quantity": "saddle's energy from the gas", "definition": "The energy of the saddle less that of the reactants apart. It's negative where the saddle lies below the gas's level.", "eV": {"r²SCAN+rVV10": -1.42, "rev-vdW-DF2": -0.93, "RPBE": 0.67}, "agreement": "The slab's 2 methods with dispersion agree on the sign, and span 0.49 eV, or 35% of r²SCAN+rVV10's value. RPBE, without dispersion, has the opposite sign to r²SCAN+rVV10."}, {"quantity": "reverse barrier", "definition": "The energy of the saddle less that of the path's end.", "eV": {"r²SCAN+rVV10": 2.54, "rev-vdW-DF2": 2.66, "RPBE": 2.04}, "agreement": "The slab's 2 methods with dispersion span 0.12 eV, or 5% of r²SCAN+rVV10's value.", "zero_point_term_to_add_eV": {"r²SCAN+rVV10": -0.07}}, {"quantity": "adsorption energy", "definition": "The energy of intermediate 1 less that of the reactants apart. It's negative where the gas binds, before it reacts. Only places near the reacting sites were searched.", "eV": {"r²SCAN+rVV10": -2.0, "rev-vdW-DF2": -1.78, "RPBE": -0.02}, "agreement": "The slab's 2 methods with dispersion agree on the sign, and span 0.22 eV, or 11% of r²SCAN+rVV10's value."}, {"quantity": "reaction energy", "definition": "The energy of the path's end less that of the reactants apart. It's negative where the step releases energy. The product is the minimum in which this path ends, and may not be the lowest.", "eV": {"r²SCAN+rVV10": -3.96, "rev-vdW-DF2": -3.6, "RPBE": -1.37}, "agreement": "The slab's 2 methods with dispersion agree on the sign, and span 0.36 eV, or 9% of r²SCAN+rVV10's value. RPBE, without dispersion, has the same sign as r²SCAN+rVV10."}, {"quantity": "reaction energy to the lowest product found", "definition": "The same equation's energy, to the lowest product of a separate search over sites and conformers, which a learned potential proposed and DFT relaxed. No path to that product was calculated. This case's series take this value. Its route or site, before it relaxed: with the molecule's Co brought to a Rh atom bonded to nine Rh, and its C to a Rh atom bonded to nine Rh. In it Co65 is bonded to C76, C77, C78, C80, C79, Rh50, Rh54 and Rh55; C66 is bonded to H71, C70, C67 and Rh56; C67 is bonded to H72, C68, C66 and Rh57; C68 is bonded to H73, C67, C69 and Rh57; C69 is bonded to H74, C70, C68 and Rh53; C70 is bonded to H75, C66, C69 and Rh56.", "eV": {"r²SCAN+rVV10": -4.02, "rev-vdW-DF2": -3.72, "RPBE": -1.47}, "agreement": "The slab's 2 methods with dispersion agree on the sign, and span 0.30 eV, or 7% of r²SCAN+rVV10's value. RPBE, without dispersion, has the same sign as r²SCAN+rVV10."}], "notes": ["Where two minima follow each other on the path, the saddle between them wasn't located. They can differ in conformation or in bonding.", "No rate is given, since the barrier or the vibrations that were calculated don't support one.", "In rev-vdW-DF2 the atoms' moments differ much from r²SCAN+rVV10's in the surface before the step, intermediate 1, the saddle and the path's end.", "In RPBE the atoms' moments differ much from r²SCAN+rVV10's in the surface before the step, intermediate 1, the saddle and the path's end."], "states": {"about": "All of these are r²SCAN+rVV10's, unless a key names another method. An atom's number is its place in the cell, and a bonded neighbour is any atom within about 1.3 times the sum of the covalent radii, which at a saddle can be a mere contact. Energies count from the surface before the step, with any arriving gas far away. An imaginary wavenumber is from DFT's curvature along a direction that the optimiser's model gave, so its size is a lower limit. Stiff vibrations are the harmonic ones above 1300 cm⁻¹, of the atoms around the reacting bonds alone. Atoms' moments are Hirshfeld's. Where a molecule has no bound empty level, its LUMO is a state of its box. A d band's centre is taken from 10 eV below the Fermi level to 5 eV above. The dipole is the whole cell's, and is positive where its positive end is on top.", "in_order": [{"state": "the surface before the step", "is": "a minimum", "bonded_neighbours_Å": {"Rh55": "9 Rh at 2.66 to 2.68"}, "bader_charges_e": {"Rh55": -0.05}, "moments_muB": {"cell": 0.5, "Rh55": -0.46}, "work_function_eV": 5.22, "d_band_centres_from_the_fermi_level_eV": {"Rh55": -1.95}, "cell's_moment_by_method_muB": {"r²SCAN+rVV10": 0.5, "rev-vdW-DF2": 0.0, "RPBE": 0.0}, "dipole_e_Å": 0.01}, {"state": "the arriving gas", "is": "a molecule of CoC₁₀H₁₀", "lengths_Å": {"Co65–C76": 2.09, "Co65–C77": 2.07, "Co65–C78": 2.12, "Co65–C79": 2.06, "Co65–C80": 2.11}, "bonded_neighbours_Å": {"Co65": "10 C at 2.06 to 2.12", "C76": "H81 1.08, C80 1.41, C77 1.44, Co65 2.09", "C77": "H82 1.08, C78 1.41, C76 1.44, Co65 2.07", "C78": "H83 1.08, C77 1.41, C79 1.43, Co65 2.12", "C79": "H84 1.08, C78 1.43, C80 1.43, Co65 2.06", "C80": "H85 1.08, C76 1.41, C79 1.43, Co65 2.11"}, "bader_charges_e": {"Co65": 0.79, "C76": -0.12, "C77": -0.13, "C78": -0.1, "C79": -0.14, "C80": -0.1}, "moments_muB": {"molecule": 1.0, "Co65": 0.81}, "homo_lumo_gap_eV": {"r²SCAN+rVV10": 0.87}}, {"state": "the path's start", "is": "a minimum", "energy_eV": -2.0, "lengths_Å": {"Co65–C76": 2.17, "Co65–C77": 2.11, "Co65–C78": 2.1, "Co65–C79": 2.1, "Co65–C80": 2.1, "Co65–Rh55": 4.04, "C76–Rh55": 3.0}, "other_bonds_since_the_reactants": "Rh51–C76, Rh55–C79, Rh55–C80, Rh56–C77 and Rh56–C78 formed"}, {"state": "intermediate 1", "is": "a minimum", "energy_eV": -2.0, "lengths_Å": {"Co65–C76": 2.17, "Co65–C77": 2.11, "Co65–C78": 2.1, "Co65–C79": 2.1, "Co65–C80": 2.1, "Co65–Rh55": 4.05, "C76–Rh55": 3.01}, "stiff_vibrations_per_cm": [1340, 1341, 3136, 3178, 3180, 3187, 3193], "bonded_neighbours_Å": {"Rh55": "C79 2.25, C80 2.27, 9 Rh at 2.68 to 2.78", "Co65": "10 C at 2.06 to 2.17", "C76": "H81 1.09, C80 1.48, C77 1.48, Rh51 2.17, Co65 2.17", "C77": "H82 1.08, C78 1.46, C76 1.48, Co65 2.11, Rh56 2.27", "C78": "H83 1.08, C77 1.46, C79 1.47, Co65 2.10, Rh56 2.24", "C79": "H84 1.08, C80 1.46, C78 1.47, Co65 2.10, Rh55 2.25", "C80": "H85 1.08, C79 1.46, C76 1.48, Co65 2.10, Rh55 2.27"}, "bader_charges_e": {"Rh55": 0.05, "Co65": 0.8, "C76": -0.15, "C77": -0.18, "C78": -0.17, "C79": -0.17, "C80": -0.18, "sum over the atoms from the gas": 0.05}, "moments_muB": {"cell": 2.48, "Rh55": -0.02, "Co65": 0.93, "C76": 0.0, "C77": -0.01, "C78": -0.02, "C79": -0.02, "C80": -0.01}, "work_function_eV": 3.7, "dipole_e_Å": 0.84, "other_bonds_since_the_reactants": "Rh51–C76, Rh55–C79, Rh55–C80, Rh56–C77 and Rh56–C78 formed"}, {"state": "the saddle", "is": "a saddle", "energy_eV": -1.42, "lengths_Å": {"Co65–C76": 3.09, "Co65–C77": 3.61, "Co65–C78": 3.23, "Co65–C79": 2.23, "Co65–C80": 2.09, "Co65–Rh55": 3.86, "C76–Rh55": 2.98}, "imaginary_wavenumber_per_cm": 49, "stiff_vibrations_per_cm": [1337, 1375, 2874, 3111, 3114, 3160, 3173], "bonded_neighbours_Å": {"Rh55": "C80 2.18, C79 2.20, 9 Rh at 2.69 to 2.76", "Co65": "C67 2.07, C80 2.09, C66 2.11, C68 2.11, C70 2.19, C69 2.19, C79 2.23", "C76": "H81 1.09, C77 1.47, C80 1.48, Rh51 2.11", "C77": "H82 1.08, C78 1.43, C76 1.47, Rh56 2.21", "C78": "H83 1.08, C77 1.43, C79 1.47, Rh56 2.17", "C79": "H84 1.09, C80 1.47, C78 1.47, Rh55 2.20, Co65 2.23", "C80": "H85 1.11, C79 1.47, C76 1.48, Co65 2.09, Rh55 2.18"}, "bader_charges_e": {"Rh55": 0.08, "Co65": 0.8, "C76": -0.08, "C77": -0.09, "C78": -0.09, "C79": -0.22, "C80": -0.28, "sum over the atoms from the gas": -0.07}, "moments_muB": {"cell": 3.65, "Rh55": -0.05, "Co65": 2.03, "C76": 0.01, "C77": 0.0, "C78": 0.01, "C79": -0.01, "C80": 0.02}, "work_function_eV": 4.02, "dipole_e_Å": 0.66, "other_bonds_since_the_reactants": "Rh51–C76, Rh56–C77 and Rh56–C78 formed"}, {"state": "the path's end", "is": "a minimum", "energy_eV": -3.96, "lengths_Å": {"Co65–C76": 5.44, "Co65–C77": 5.92, "Co65–C78": 5.13, "Co65–C79": 3.72, "Co65–C80": 3.98, "Co65–Rh55": 3.67, "C76–Rh55": 2.98}, "stiff_vibrations_per_cm": [1316, 1363, 1388, 3116, 3147, 3158, 3166, 3189], "bonded_neighbours_Å": {"Rh55": "C79 2.18, C80 2.20, 9 Rh at 2.70 to 2.80", "Co65": "C69 2.11, C68 2.11, C67 2.12, C70 2.13, C66 2.14, Rh58 2.38, Rh54 2.47, Rh59 2.48", "C76": "H81 1.09, C80 1.47, C77 1.47, Rh51 2.10", "C77": "H82 1.08, C78 1.43, C76 1.47, Rh56 2.21", "C78": "H83 1.08, C77 1.43, C79 1.47, Rh56 2.15", "C79": "H84 1.08, C80 1.43, C78 1.47, Rh55 2.18", "C80": "H85 1.08, C79 1.43, C76 1.47, Rh55 2.20"}, "bader_charges_e": {"Rh55": 0.08, "Co65": 0.58, "C76": -0.08, "C77": -0.1, "C78": -0.09, "C79": -0.1, "C80": -0.1, "sum over the atoms from the gas": 0.06}, "moments_muB": {"cell": 3.77, "Rh55": -0.09, "Co65": 1.38, "C76": 0.0, "C77": 0.0, "C78": 0.0, "C79": 0.0, "C80": 0.0}, "work_function_eV": 4.08, "dipole_e_Å": 0.63, "other_bonds_since_the_reactants": "Rh51–C76, Rh54–Co65, Rh55–C79, Rh55–C80, Rh56–C77, Rh56–C78, Rh58–Co65 and Rh59–Co65 formed"}]}, "structures": {"about": "Positions in Å of the reacting groups and the atoms that hold them, with the vacuum along +z. The slab is periodic in its plane, so two bonded atoms may be printed a cell apart. The minima and saddles are r²SCAN+rVV10's.", "the path's start": "Rh51 2.66 1.54 12.55; Rh54 6.71 -0.79 12.49; Rh55 5.38 1.53 12.65; Rh56 4.01 3.89 12.65; Rh58 9.38 -0.77 12.50; Rh59 8.06 1.54 12.49; Co65 4.25 2.45 16.42; C66 3.79 1.32 18.10; C67 3.04 2.53 18.11; C68 3.96 3.62 18.11; C69 5.28 3.09 18.12; C70 5.17 1.67 18.10; H71 3.38 0.32 18.08; H72 1.96 2.61 18.09; H73 3.70 4.67 18.08; H74 6.20 3.66 18.11; H75 5.99 0.97 18.07; C76 3.16 1.82 14.65; C77 3.33 3.29 14.72; C78 4.76 3.60 14.74; C79 5.50 2.32 14.74; C80 4.51 1.24 14.72; H81 2.29 1.32 15.06; H82 2.54 3.98 14.99; H83 5.20 4.54 15.03; H84 6.54 2.23 15.03; H85 4.71 0.21 14.99", "the saddle": "Rh51 2.66 1.53 12.57; Rh54 6.72 -0.79 12.50; Rh55 5.38 1.53 12.62; Rh56 4.01 3.89 12.69; Rh58 9.38 -0.77 12.50; Rh59 8.06 1.54 12.49; Co65 5.50 0.94 16.43; C66 6.09 -0.82 17.43; C67 5.88 0.25 18.34; C68 6.83 1.28 18.04; C69 7.62 0.83 16.95; C70 7.17 -0.46 16.57; H71 5.54 -1.75 17.39; H72 5.16 0.27 19.15; H73 6.94 2.22 18.56; H74 8.41 1.38 16.46; H75 7.56 -1.05 15.74; C76 3.16 1.78 14.60; C77 3.33 3.24 14.69; C78 4.73 3.56 14.71; C79 5.50 2.31 14.67; C80 4.53 1.21 14.60; H81 2.36 1.29 15.15; H82 2.55 3.89 15.06; H83 5.14 4.48 15.12; H84 6.57 2.26 14.83; H85 4.73 0.13 14.74", "the path's end": "Rh51 2.65 1.54 12.56; Rh54 6.69 -0.79 12.53; Rh55 5.36 1.55 12.69; Rh56 4.00 3.89 12.66; Rh58 9.42 -0.80 12.48; Rh59 8.05 1.56 12.53; Co65 8.17 -0.08 14.38; C66 7.82 -1.32 16.10; C67 7.39 0.01 16.35; C68 8.51 0.88 16.23; C69 9.64 0.08 15.88; C70 9.21 -1.28 15.81; H71 7.19 -2.20 16.09; H72 6.38 0.31 16.60; H73 8.51 1.95 16.36; H74 10.63 0.44 15.68; H75 9.83 -2.12 15.54; C76 3.09 1.84 14.60; C77 3.24 3.30 14.65; C78 4.63 3.62 14.70; C79 5.39 2.36 14.71; C80 4.45 1.28 14.67; H81 2.27 1.36 15.13; H82 2.45 3.96 14.98; H83 5.04 4.54 15.09; H84 6.40 2.29 15.09; H85 4.65 0.28 15.02"}, "notes_on_the_results": {"doubts": ["In r²SCAN+rVV10 this slab is slightly lower with weak magnetic moments, which are probably an artefact of the functional."]}, "run_times": ["search for the step's paths with the learned potential PET-MAD and D3(BJ), 2 runs (85 atoms): 6,584 to 8,767 s each on 16 vCPUs (AMD EPYC, Intel Xeon).", "first guesses at the step's saddles with the learned potential PET-MAD and D3(BJ), 2 runs (85 atoms): 552 to 608 s each on 16 vCPUs (AMD EPYC).", "searches for saddles and their ends with a learned potential, and not DFT, 6 runs (85 atoms): 9 to 739 s each on one shared H100.", "turning groups about their bonds, with no energies, 2 runs: 3 s each on 4 vCPUs (AMD EPYC, Intel Xeon).", "relaxations with a learned potential, and not DFT, 3 runs (85 atoms): 26 to 67 s each on one shared H100.", "checks of the proposed structures with the learned potential PET-MAD and D3(BJ), 3 runs (85 atoms): 19 to 156 s each on 8 vCPUs (AMD EPYC, Intel Xeon).", "r²SCAN+rVV10 relaxation in our DFT code, with the learned potential PET-MAD choosing the steps, 2 runs (64 atoms): 170 to 716 s each on 16 vCPUs (AMD EPYC, Intel Xeon).", "r²SCAN+rVV10 single point in our DFT code, with a search for lower electronic states, 2 runs (64 atoms): 416 to 2,194 s each on 16 vCPUs (AMD EPYC).", "r²SCAN+rVV10 relaxation of a molecule in our DFT code, with the learned potential PET-MAD choosing the steps (21 atoms): 68 s on 16 vCPUs (AMD EPYC).", "r²SCAN+rVV10 single point of a molecule in our DFT code, with a search for lower electronic states (21 atoms): 27 s on 16 vCPUs (AMD EPYC).", "r²SCAN+rVV10 search for saddles and their ends in our DFT code, with the learned potential PET-MAD choosing the steps, 2 runs (85 atoms): 39,387 to 54,105 s each on 32 vCPUs (Intel Xeon).", "r²SCAN+rVV10 relaxation in our DFT code, with the learned potential PET-MAD choosing the steps, 12 runs (85 atoms): 374 to 2,920 s each on 32 vCPUs (AMD EPYC, Intel Xeon).", "r²SCAN+rVV10 single point in our DFT code, with a search for lower electronic states, 16 runs (85 atoms): 274 to 632 s each on 32 vCPUs (AMD EPYC, AMD EPYC 9755, Intel Xeon).", "search for the lowest product with the learned potential PET-MAD and D3(BJ) (85 atoms): 713 s on 16 vCPUs (AMD EPYC).", "rev-vdW-DF2 single point of a molecule in our DFT code, with a search for lower electronic states (21 atoms): 26 s on 16 vCPUs (AMD EPYC).", "RPBE single point of a molecule in our DFT code, with a search for lower electronic states (21 atoms): 19 s on 16 vCPUs (AMD EPYC).", "rev-vdW-DF2 single point in our DFT code, with a search for lower electronic states (64 atoms): 252 s on 16 vCPUs (AMD EPYC).", "RPBE single point in our DFT code, with a search for lower electronic states (64 atoms): 229 s on 16 vCPUs (AMD EPYC).", "rev-vdW-DF2 single point in our DFT code, with a search for lower electronic states, 2 runs (85 atoms): 197 to 477 s each on 32 vCPUs (Intel Xeon).", "RPBE single point in our DFT code, with a search for lower electronic states, 2 runs (85 atoms): 510 to 1,045 s each on 32 vCPUs (Intel Xeon).", "r²SCAN+rVV10 force constants by finite differences in our DFT code, 5 runs (85 atoms): 2,330 to 5,184 s each on 32 vCPUs (AMD EPYC, Intel Xeon).", "r²SCAN+rVV10 force constants by finite differences in our DFT code, 4 runs (21 to 64 atoms): 427 to 1,072 s each on 16 vCPUs (AMD EPYC).", "rev-vdW-DF2 single points on 3 structures in our DFT code, with a search for lower electronic states (85 atoms): 536 s on 32 vCPUs (AMD EPYC).", "RPBE single points on 3 structures in our DFT code, with a search for lower electronic states (85 atoms): 410 s on 32 vCPUs (AMD EPYC)."]}